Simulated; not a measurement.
{"formula": "CoHC5O4", "space_group": "C2/m", "property": "band gap", "method": {"name": "HSE06, without phonons or spin–orbit coupling", "program": "dft", "known_error": "In our tests on 44 magnetic insulators of 3d metals, HSE06 missed the measured gap, mostly an edge of absorption, by 0.7 eV on average, and was usually too wide."}, "notes": ["Excitations within a partly filled d shell can absorb light far below this gap.", "Coordinates of k are in the reciprocal axes of the conventional cell.", "The remaining notes are on the crystal's structure and ground state.", "r²SCAN can choose the wrong magnetic order, or give one to a crystal that really has none."], "caution": "The crystal's structure or ground state is in some doubt; see the notes after the results.", "values": {"band_gap_eV": 2.92, "gap_type": "direct", "valence_top_at": "zone-boundary point k = (0, 1, 0.5)", "conduction_bottom_at": "zone-boundary point k = (0, 1, 0.5)", "least_direct_gap_eV": 2.92}, "structure": {"cell": {"a": 6.102, "b": 17.341, "c": 4.578, "beta": 115.74}, "sites": [["Co", "4g", 0, 0.2091, 0], ["H", "4i", 0.1867, 0, 0.4387], ["C", "4i", 0.3257, 0, 0.686], ["C", "8j", 0.0902, 0.4295, 0.1606], ["C", "8j", 0.212, 0.3592, 0.3518], ["O", "8j", 0.206, 0.1353, 0.3463], ["O", "8j", 0.2405, 0.2993, 0.2092]], "relaxed_in": "r²SCAN", "starting_structure": "a measured one from the Crystallography Open Database"}, "ground_state": {"method": "r²SCAN", "program": "dft", "energy_above_hull_meV_per_atom": 165, "band_gap_eV": 1.14, "magnetic_order": "ferromagnetic", "kind_of_order_is_decided_in_this_method": false}, "notes_on_the_results": {"notes": ["Both edges belong to the minority spin.", "The remaining notes are on the crystal's structure and ground state.", "The magnetic order is undecided, since the lowest states are too close to rank with confidence.", "The gap depends on the order: in r²SCAN and on the same k-points, another state, with opposed spins and no net moment, has a gap that is 0.14 eV wider."]}, "run_times": {"this_property": ["HSE06 single point with band energies (22 atoms, 40 k-points, bands at 5 k-points, spin-polarised): 68 s on 16 vCPUs (AMD EPYC)."]}}